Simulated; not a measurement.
{"material": "amorphous Si₅₁B₃₂Ge₁₇ oxide", "family": "silicate glasses and oxynitrides", "design": {"base": "Si", "second": "Ge", "second_percent": 17, "third": "B", "third_percent": 32, "fourth": null, "fourth_percent": 0, "nitrogen": 0}, "nominal_atomic_percent": {"B": 11.27, "Ge": 5.99, "O": 64.79, "Si": 17.96}, "method": "One cell of this glass, which learned potentials quenched from the melt and DFT then relaxed. One cell's values scatter about the glass's. Springs kept the hot anions from pairing. So fast a quench leaves more disorder than a real glass has, and the composition may really crystallise or unmix. VASP then calculated the cells in r²SCAN+rVV10 at one k-point, without spin. A learned potential proposes how the ions follow a strain or a field, and directions in which it slides are pinned. That can leave one cell's modulus a fifth too high. The moduli are Voigt's averages, an upper bound. Neighbours are counted within 1.32 times the cation's usual distance to its three nearest anions, and their means are over the cations. The mean bond length averages each kind of bond's median. The formation energy is from the elements' crystals and molecules, with no correction. The electrons' responses are plain r²SCAN's. The spectrum is of independent electrons on a finer mesh, with the empty bands raised by HSE06's shift. Tauc's line is fitted where α is 30,000 to 100,000 per cm, and no gap is given where it ends well below the cells' lowest transitions. The index is at 633 nm, from ε∞ in a finite field, with that spectrum's dispersion.", "check_against_measurements": {"summary": "Against measurements on dense films and bulk glasses of oxides and oxynitrides, this method's mean error, and its root-mean-square error in a change, were: density 1% low and 5% (45 cases); Young's modulus 18% low and 21% (29 cases); index 1% high and 3% (34 cases); dielectric constant κ 3% low and 37% (76 cases); Tauc gap 13% low and 23% (31 cases, and 1 with no value). Over amorphous materials of all sorts, they were 1% high and 2% for 50 bond lengths, and 1% high and 13% for 53 coordination numbers. No formation energy or thermal conductivity was compared.", "properties": {"density": {"bar": "met", "least_change_taken_as_resolved": "12%"}, "Young's modulus": {"bar": "missed, with an error in a change of 21% (23% among films), against a bar of 11% and 64% for predicting no change", "least_change_taken_as_resolved": "26%"}, "refractive index": {"bar": "missed, with an error in a change of 4.1% among films, against a bar of 3.5% and 19% for predicting no change", "least_change_taken_as_resolved": "7%"}, "dielectric constant κ": {"bar": "missed, with an error in a change of 37% (45% among films), against a bar of 15% and 90% for predicting no change", "least_change_taken_as_resolved": "57%"}, "Tauc gap": {"bar": "missed, with an error in a change of 23%, against a bar of 9% and 39% for predicting no change", "least_change_taken_as_resolved": "26%"}, "mean bond length": {"bar": "missed, with an error in a change of 2.7% among films, against a bar of 2% and 22% for predicting no change", "least_change_taken_as_resolved": "4%"}, "mean coordination number": {"bar": "missed, with an error in a change of 13% (15% among films), against a bar of 10% and 69% for predicting no change", "least_change_taken_as_resolved": "17%"}}}, "atoms_in_the_cell": {"B": 12, "Ge": 6, "O": 66, "Si": 18}, "density_g_per_cm3": 2.303, "youngs_modulus_gpa": 38.351, "mean_coordination": 3.694, "mean_bond_length_angstrom": 1.579, "formation_energy_ev_per_atom": -2.587, "static_dielectric_constant": 3.78, "refractive_index": 1.476, "tauc_gap_ev": 5.94, "bulk_modulus_gpa": 21.287, "shear_modulus_gpa": 15.983, "electronic_dielectric_constant": 2.153, "hse06_gap_between_levels_at_gamma_ev": 5.84, "failures": [], "structure_from_the_learned_potential": {"cubic_cell_side_angstrom": 11.61, "positions_angstrom": {"B": [[4.322, 0.084, 1.193], [9.476, 3.864, 10.972], [2.577, 6.682, 3.083], [4.885, 9.509, 8.536], [6.625, 6.116, 4.757], [4.305, 7.15, 4.859], [6.434, 8.509, 10.434], [1.775, 1.844, 6.306], [8.164, 7.008, 9.216], [8.461, 11.038, 2.193], [0.275, 8.85, 1.054], [0.727, 1.479, 11.418]], "Ge": [[8.473, 5.414, 1.373], [10.559, 5.321, 8.985], [1.974, 5.876, 9.459], [7.248, 1.675, 3.318], [2.64, 8.114, 7.169], [2.645, 2.918, 4.611]], "O": [[1.364, 2.076, 10.37], [9.337, 10.839, 10.69], [7.819, 2.419, 1.877], [3.688, 1.058, 1.881], [1.242, 1.464, 1.079], [5.649, 2.385, 3.591], [2.831, 1.373, 5.514], [1.442, 6.801, 3.827], [1.382, 3.113, 5.838], [2.891, 6.73, 10.684], [11.304, 11.084, 5.956], [10.897, 4.255, 7.605], [10.437, 0.228, 8.363], [8.327, 7.712, 8.053], [8.333, 7.158, 1.292], [7.247, 7.493, 10.165], [3.975, 2.081, 9.804], [6.143, 8.409, 2.468], [6.956, 4.675, 0.881], [2.461, 6.49, 1.727], [8.921, 4.98, 2.97], [3.837, 6.758, 3.618], [1.419, 8.551, 0.368], [10.8, 6.784, 7.903], [4.614, 0.131, 11.473], [1.212, 9.052, 6.843], [4.729, 10.57, 1.881], [3.938, 4.055, 4.778], [8.476, 9.665, 1.989], [3.984, 8.323, 0.726], [5.49, 9.112, 9.728], [9.791, 4.425, 5.285], [3.041, 3.226, 0.379], [8.04, 1.968, 4.832], [5.913, 2.37, 11.585], [6.034, 3.174, 6.092], [11.245, 10.004, 0.737], [2.232, 2.992, 2.936], [8.896, 5.936, 9.566], [5.623, 6.943, 5.195], [9.731, 4.796, 0.37], [8.434, 3.181, 7.141], [7.464, 11.565, 2.966], [11.421, 8.008, 2.03], [3.661, 9.017, 8.263], [3.488, 7.859, 5.679], [6.244, 0.736, 9.518], [11.163, 0.841, 11.234], [10.489, 1.959, 6.29], [5.492, 10.48, 7.804], [0.216, 9.039, 4.364], [6.321, 4.923, 4.139], [10.298, 3.79, 9.937], [10.246, 9.248, 8.871], [9.429, 0.14, 1.564], [2.654, 4.262, 9.466], [1.147, 1.158, 7.287], [2.33, 6.561, 7.89], [10.439, 6.764, 4.161], [6.957, 0.907, 6.986], [10.176, 8.773, 6.334], [7.943, 6.436, 4.938], [6.504, 8.982, 0.232], [8.404, 2.996, 11.043], [8.038, 10.686, 8.495], [0.347, 5.838, 10.0]], "Si": [[9.546, 10.686, 9.087], [5.197, 1.355, 10.553], [10.329, 11.247, 0.289], [9.288, 5.65, 4.386], [2.621, 7.47, 0.459], [5.49, 3.637, 4.643], [5.157, 9.118, 1.376], [11.206, 0.707, 7.014], [9.905, 8.082, 7.767], [7.523, 8.465, 1.585], [0.052, 7.627, 3.587], [7.23, 3.097, 0.53], [11.566, 9.492, 5.894], [7.383, 2.297, 6.304], [6.692, 11.513, 8.203], [2.586, 2.221, 1.571], [2.734, 2.96, 10.388], [9.963, 3.474, 6.595]]}}, "structure_relaxed_by_dft": {"cubic_cell_side_angstrom": 11.533, "positions_angstrom": {"B": [[4.241, 11.293, 1.366], [9.375, 3.511, 10.587], [2.515, 6.698, 2.897], [4.895, 9.413, 8.393], [6.577, 6.075, 4.437], [4.252, 7.051, 4.664], [6.363, 8.431, 10.267], [1.812, 2.038, 6.627], [8.049, 6.892, 9.11], [8.351, 10.897, 2.129], [0.383, 9.132, 1.169], [0.701, 1.611, 11.489]], "Ge": [[8.612, 5.332, 0.963], [10.403, 5.213, 8.858], [1.9, 5.78, 9.454], [7.162, 1.585, 3.235], [2.68, 7.863, 7.113], [2.638, 2.91, 4.803]], "O": [[1.328, 2.433, 10.603], [9.15, 11.02, 10.683], [7.912, 2.478, 1.965], [3.612, 0.661, 2.154], [1.293, 1.2, 1.128], [5.561, 2.335, 3.391], [2.921, 1.531, 5.929], [1.425, 6.856, 3.69], [1.448, 3.288, 6.063], [2.134, 7.185, 10.47], [11.36, 11.073, 6.174], [10.553, 4.701, 7.18], [10.21, 0.48, 8.371], [8.394, 7.716, 8.069], [8.502, 7.094, 0.811], [6.993, 7.309, 9.933], [3.898, 2.086, 10.058], [6.277, 7.97, 2.264], [7.06, 4.561, 0.645], [2.323, 6.463, 1.549], [9.138, 5.146, 2.577], [3.805, 6.816, 3.364], [1.709, 8.943, 0.829], [10.898, 6.962, 8.493], [4.525, 11.502, 0.047], [1.372, 8.995, 6.901], [4.652, 10.093, 1.925], [3.861, 4.099, 4.48], [8.433, 9.532, 1.894], [4.126, 7.948, 0.455], [5.536, 9.221, 9.614], [9.627, 4.296, 4.885], [3.136, 3.028, 0.847], [7.868, 1.736, 4.809], [5.933, 2.134, 0.214], [5.924, 3.253, 5.832], [11.242, 10.144, 0.571], [2.032, 2.485, 3.246], [8.711, 5.774, 9.439], [5.576, 6.849, 4.968], [9.781, 4.482, 0.009], [8.299, 3.258, 6.909], [7.258, 11.409, 2.78], [11.311, 8.285, 2.069], [3.838, 8.631, 8.153], [3.385, 7.574, 5.56], [6.027, 0.638, 9.554], [10.982, 1.137, 11.263], [10.473, 2.081, 6.235], [5.361, 10.445, 7.637], [0.281, 9.085, 4.457], [6.276, 4.89, 3.788], [9.926, 3.517, 9.382], [10.163, 9.447, 8.939], [9.368, 0.139, 1.667], [2.999, 4.533, 10.074], [1.079, 1.374, 7.549], [2.332, 6.307, 7.831], [10.401, 6.817, 4.125], [6.699, 1.099, 7.071], [10.302, 8.665, 6.485], [7.893, 6.401, 4.59], [6.535, 8.88, 0.133], [8.367, 2.622, 10.914], [7.893, 10.722, 8.418], [0.401, 5.023, 9.758]], "Si": [[9.361, 10.835, 9.084], [5.096, 1.225, 10.703], [10.225, 11.366, 0.311], [9.274, 5.652, 4.089], [2.527, 7.599, 0.418], [5.414, 3.654, 4.352], [5.199, 8.737, 1.295], [11.121, 0.869, 7.096], [9.97, 8.148, 7.978], [7.621, 8.28, 1.363], [0.062, 7.738, 3.579], [7.282, 2.936, 0.537], [0.089, 9.48, 6.015], [7.207, 2.329, 6.193], [6.5, 11.497, 8.171], [2.568, 1.879, 1.856], [2.817, 3.087, 10.758], [9.802, 3.573, 6.338]]}}, "run_times": ["melt and quench on the learned potential PET-MAD-S 1.6, 6 runs (97 to 102 atoms): 7,337 to 10,898 s each on 4 vCPUs (AMD EPYC).", "r²SCAN+rVV10 relaxation in VASP, 6 runs (97 to 102 atoms): 442 to 2,514 s each on 16 vCPUs (AMD EPYC, Intel Xeon).", "r²SCAN response to a field in VASP, 4 runs (97 to 102 atoms): 820 to 3,049 s each on 16 vCPUs (AMD EPYC, Intel Xeon).", "r²SCAN response to a field in VASP (again, by damped steps, as the Born charges had missed their sum rule), 2 runs (102 atoms): 1,590 to 2,656 s each on 16 vCPUs (AMD EPYC, Intel Xeon).", "r²SCAN+rVV10 force constants in VASP, 4 runs (97 to 102 atoms): 821 to 1,129 s each on 16 vCPUs (AMD EPYC, Intel Xeon).", "r²SCAN+rVV10 elastic constants in VASP, 6 runs (97 to 102 atoms): 1,428 to 2,174 s each on 16 vCPUs (AMD EPYC, Intel Xeon).", "HSE06 levels in VASP, 4 runs (97 to 102 atoms): 151 to 210 s each on 16 vCPUs (AMD EPYC, Intel Xeon).", "r²SCAN optical spectrum in VASP, 4 runs (97 to 102 atoms): 402 to 660 s each on 16 vCPUs (AMD EPYC, Intel Xeon)."]}